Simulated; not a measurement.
{"title": "A matched pair for the selective deposition of HfO₂: Hf(NMe₂)₄, with aniline as the inhibitor, on W(110) and on Si₂N₂O", "precursor": "Hf(NMe₂)₄ [tetrakis(dimethylamido)hafnium]", "inhibitor": "aniline", "co-reactant": "H₂O [water]", "series": ["Selective deposition: Hf(NMe₂)₄ [tetrakis(dimethylamido)hafnium], after aniline, on two surfaces. The first is bare W(110), and the second is each member in turn"], "method": "Plane-wave PAW DFT, on periodic slabs. Learned potentials quenched any glass and proposed the poses and paths, and r²SCAN+rVV10 refined the lowest, so it gives the structures, bond lengths and charges. The other functionals' energies are single points on those structures, with hybrids only where the slab has a gap. A lower pose or path may exist, and only a few sorts of first reaction were searched. On a layer those were up to three sorts at what is left of the surface, and one attack on the inhibitor.", "known_errors": "Such calculations failed our test of whether they predict a measured selectivity. A kinetic rule, which we fixed beforehand, turned their energies into a call of growth on one surface, on the other, or with no selectivity. It was right for 22 of 50 published cases (44%), where always saying “no selectivity” is right for 25. Of the 25 selective cases it got 6 and had 3 backwards, and it called 9 of the other 25 selective. Where all the functionals agreed it was right for 19 of 38. On 24 further cases it got 11, as does that same guess. This tests the slabs, the energies and that rule together, and says nothing of any one energy's accuracy. The simpler comparisons of rates that are given here weren't tested themselves, and neither they nor the methods' agreement should be read as a forecast of whether or where a film grows. Each surface is one small, ideal patch, which is taken to stay as it is. A rate is that of the most reactive site that was found, however scarce, so a face with few such sites can seem as reactive as one with many. Steps, grain boundaries, dirt, later reactions, the precursor's decomposition in the gas and the growth of nuclei are left out, so a ratio of first steps' rates isn't a film's selectivity. This method's transition states missed our check against measurements: r²SCAN+rVV10 put 18 of 19, mostly of small molecules on silicon and metals, lower against the gas than experiments do, and was off by 0.38 eV on average (76% of their mean size, or 3.7 decades in a rate at 250 °C), and rev-vdW-DF2 by 0.30 eV (59%). A second check judged r²SCAN+rVV10's mean errors by pass marks that we fixed beforehand. Its measurements are mostly of small molecules, and its desorptions mostly of weakly bound ones, near 200 K. The 55 free-energy barriers to desorption from metals were 22% off, mostly too high, which passes, but is no better than guessing one value for all (rev-vdW-DF2 was 30% off, mostly too low, and misses). Without Au and Ag r²SCAN+rVV10's error is 32%, which would miss. The 31 on bare oxides and graphite were 18% off, which passes (rev-vdW-DF2 was 29% off, and misses). The 20 prefactors of desorption were 1.5 decades off, mostly too high, which only just passes, but is no better than guessing one value for all. The 16 free-energy barriers to a first reaction on metals were 26% off, mostly too low, which misses (rev-vdW-DF2 was 26% off, mostly too low, and misses). The 14 free-energy barriers to a layer's decomposition on metals were 51% off, mostly too high, which misses, and is no better than guessing one value for all (rev-vdW-DF2 was 50% off, and misses). The worst was four times too high, in a perfect layer that left its fragments no free site, and 3 more layers gave no value. The 10 chances that a precursor reacts at a collision were 4.2 decades off, too high in 8, which misses, and is no better than guessing one value for all (rev-vdW-DF2 was 4.0 decades off, too high in 8, and misses). About half of those references are our estimates from the dose that saturates a face, whereas the calculation is for its best site. The 12 chances that H₂ or CH₄ reacts at a collision with a metal were 1.6 decades off, too high in 12, which passes (rev-vdW-DF2 was 1.0 decades off, too high in 10, and passes). The 43 full layers' densities were 27% off, which misses. On metals the outcome was right for 42 of 43 molecules that react on heating, and 18 of 27 that leave whole, which misses. Another 5 of its slowest cases hadn't ended. No rate was checked for a precursor of Mo, Ru or Hf, on a native oxide, or for any precursor on a layer. The Si₂N₂O slab isn't in its lowest form. The values here count from the slab as it was prepared, unless they say otherwise.", "definitions": "Energies are electronic ones, in eV, with no zero-point term. A binding energy, a top and a reaction energy count from the surface and the molecule apart, and are negative where they lie lower. A reaction's top is its highest saddle, or what stands in for one, and its products may lie higher still. Its barrier is that top above the whole molecule's bound state, as it's given. No barrier was searched between that state and the gas or a path's start, so the desorption barrier is taken as the binding's size. A reaction's values are those of the site where its path was followed, and its product may lie lower at another. A table of the fastest reaction's rates takes each method's own fastest at each temperature. But on a layer each reaction's way in from the gas was followed too, and gives the top where it's the harder step. A layer's loss counts from the intact layer, with any co-reactant apart. It's that of one of the better-held molecules, so a weaker one may go sooner, and the last ones later. A method that has no value for it is given r²SCAN+rVV10's in the fates. Those and the uptakes are a freshly dosed layer's, before any co-reactant. A star marks what is bound to the surface, and ·H a molecule or ligand that has taken up a hydrogen.", "rates": {"about": "Rates are by transition-state theory, from each named method's energies on r²SCAN+rVV10's structures, with a value for each temperature. The spread is the range of the methods' logarithms. rev-vdW-DF2 and optB88-vdW are close kin, so their agreement shows little. Gases are ideal, with their translation, rigid rotation, symmetry number and spin. Calculated vibrations are r²SCAN+rVV10's harmonic ones, of the whole molecule and of the surface's light atoms that it engages. A small imaginary one counts as real, and any under 50 cm⁻¹ is raised to that. Estimated vibrations come from a rule of ours, which turns a gas's rigid motions into soft vibrations and is fitted to calculated ones, so their prefactors are only typical ones. On 919 calculated states, most of them outside that fit, it misses the free energy's thermal part by 12% on average (about 13-fold in a rate at 280 °C), and by far more with bulky ligands, so it's shifted to match a like calculated state where there is one. For a bulky precursor that is bonded or reacting on an insulator's layer, that shift instead comes from fits of ours to how tightly its structure is held, made on about 4,000 calculated states. With each face left out in turn, they miss those states' thermal part by 5% on average (about threefold in a rate at 250 °C). They're less sure in the most crowded states, and at a top that is no saddle. On a conductor's layer the same fits are used, and are less sure, since they were made on insulators. They're corrected there by half of their mean miss on the clean face, for that precursor or else for others. Every site is taken to cover 0.2 nm², to match the calculated one, to ignore its neighbours and to trap each molecule that strikes it while it's empty. Desorption follows from that by detailed balance. “At once” marks a constant over kT/h, about 10¹³ s⁻¹, where this theory fails and no spread is given. A reaction's rate is how fast an unreacted site is converted for good, if that were its only reaction. A product can fall back until its by-product leaves, or until a further step uses it up, which is assumed to take a second. Only the time that a site spends unreacted is counted, so a rate can exceed that step's. A layer's group that leaves as a molecule counts as lost only once it's in the gas. An H atom that splits off an arriving molecule on a metal is assumed not to return. The rate includes the wait for a molecule, so it can't exceed the collisions, and methods that all reach that limit may still differ on the barrier. Tunnelling, other conformers and a weakly bound molecule's free gliding are left out, so the spread isn't the whole error. These are single steps on an ideal face, and not rates of growth.", "celsius": [150, 250, 350], "pressures_Pa": {"precursor": 10, "inhibitor": 100, "co-reactant": 100}}, "surfaces": {"W(110)": {"is": "bare W(110)", "work_function_eV": {"r²SCAN+rVV10": 4.99}}, "Si₂N₂O": {"is": "amorphous Si₂N₂O with 1.7 NH₂, 3.4 OH and 3.4 NH per nm²", "note": "This is one patch of 1.2 nm² of one glass, whose sites differ from each other and from other patches'. Its top has tetrahedra that share an edge, which may be unusually reactive.", "slab's_band_edges_from_the_vacuum_eV": {"r²SCAN+rVV10": {"highest_filled": -5.58, "lowest_empty": -1.13}, "HSE06-D3(BJ)": {"highest_filled": -6.24, "lowest_empty": -1.03}}}}, "precursor_on_the_clean_surfaces": {"W(110)": {"cell": "1.13 nm², 64 atoms before the gas, 3×3 k-points and 510 eV", "whole_molecule": {"held_by": "3 bonds between its Hf and the face's W and 3 bonds between its N and the face's W", "shortest_distances_Å": {"its Hf to the face's W": 2.97, "its N to the face's W": 2.3}, "its_most_stretched_bond": "Hf–N, by 7%", "bader_charge_of_the_bound_molecule_e": -0.37, "binding_energy_eV": {"r²SCAN+rVV10": -4.02, "rev-vdW-DF2": -3.41, "optB88-vdW": -3.36, "spread": "0.66 eV (16%)"}, "vibrations": "calculated", "desorption": {"log10_prefactor_per_second_at_250_C": 23.8, "log10_rate_constant_per_second": {"r²SCAN+rVV10": [-23.7, -14.6, -8.5], "rev-vdW-DF2": [-16.6, -8.8, -3.6], "optB88-vdW": [-15.9, -8.3, -3.2], "spread": [7.8, 6.3, 5.3]}}}, "fastest_reaction_by_r²SCAN+rVV10_at_250_C": {"equation": "Hf(NMe₂)₄ → C₈H₂₃HfN₄* + H*, by C–H scission", "sort": "scission of one of its C–H bonds", "lengths_at_its_top_Å": {"C–H, parting": 1.48}, "bader_charge_of_the_gas's_atoms_at_its_end_e": -1.24, "barrier_eV": {"r²SCAN+rVV10": 0.4, "rev-vdW-DF2": 0.37, "optB88-vdW": 0.44, "spread": "0.07 eV (18%)"}, "top_eV": {"r²SCAN+rVV10": -3.62, "rev-vdW-DF2": -3.04, "optB88-vdW": -2.92, "spread": "0.70 eV (19%)"}, "reaction_energy_eV": {"r²SCAN+rVV10": -4.89, "rev-vdW-DF2": -4.13, "optB88-vdW": -3.96, "spread": "0.93 eV (19%)"}, "vibrations": "calculated", "log10_prefactor_per_second_at_250_C": 13.2}, "log10_rate_of_the_fastest_reaction_per_site_per_second": {"r²SCAN+rVV10": [4.0], "rev-vdW-DF2": [4.0], "optB88-vdW": [4.0]}, "other_reactions": [{"equation": "Hf(NMe₂)₄ → Hf(NMe₂)₃* + NMe₂*", "doubts": ["Some of these results are doubtful; see the notes after them."], "r²SCAN+rVV10": {"top_eV": -3.58, "reaction_energy_eV": -4.24}, "notes_on_the_results": {"doubts": ["At 250 °C its product mostly falls back.", "One of its bonds parts where no saddle was located, so its saddle is that of another stage."]}}]}, "Si₂N₂O": {"cell": "1.18 nm², 115 atoms before the gas, 1×1 k-points and 540 eV", "doubts": ["Some of these results are doubtful; see the notes after them."], "whole_molecule": {"held_by": "1 bond between its N and the face's Si, 2 bonds between its Hf and the face's N and 1 hydrogen bond between its N and the face's H", "shortest_distances_Å": {"its N to the face's Si": 1.85, "its Hf to the face's N": 2.29, "its N to the face's H": 1.61}, "its_most_stretched_bond": "Hf–N, by 21%", "bader_charge_of_the_bound_molecule_e": 0.03, "binding_energy_eV": {"r²SCAN+rVV10": -1.54, "rev-vdW-DF2": -1.11, "optB88-vdW": -1.45, "ωB97M-V": -1.7}, "vibrations": "calculated", "desorption": {"log10_prefactor_per_second_at_250_C": 24.4, "log10_rate_constant_per_second": {"rev-vdW-DF2": [12.9, "at once", "at once"], "optB88-vdW": [8.8, 11.8, "at once"], "HSE06-D3(BJ)": [8.2, 11.3, "at once"], "ωB97M-V": [5.8, 9.4, 11.8]}}}, "fastest_reaction_by_r²SCAN+rVV10_at_250_C": {"equation": "O–H* + Hf(NMe₂)₄ → O–Hf(NMe₂)₃* + HNMe₂, with further changes of bonds", "sort": "exchange of its NMe₂ with the face's O–H", "lengths_at_its_top_Å": {"O–H, parting": 1.72, "H–N, forming": 1.04, "Hf–O, forming": 2.85}, "barrier_eV": {"r²SCAN+rVV10": 0.05, "rev-vdW-DF2": -0.03, "optB88-vdW": -0.06, "HSE06-D3(BJ)": 0.05, "ωB97M-V": 0.0, "spread": "0.11 eV"}, "top_eV": {"r²SCAN+rVV10": -1.49, "rev-vdW-DF2": -1.14, "optB88-vdW": -1.51, "HSE06-D3(BJ)": -1.45, "ωB97M-V": -1.7, "spread": "0.56 eV (38%)"}, "reaction_energy_with_the_by_product_in_the_gas_eV": {"r²SCAN+rVV10": -1.77, "rev-vdW-DF2": -1.44, "optB88-vdW": -1.7, "HSE06-D3(BJ)": -1.81, "ωB97M-V": -1.9, "spread": "0.46 eV (26%)"}, "the_same_with_the_product_settled_to_a_lower_form_which_the_rates_do_not_use_eV": {"r²SCAN+rVV10": -1.93, "rev-vdW-DF2": -1.59, "optB88-vdW": -1.85, "HSE06-D3(BJ)": -1.96, "ωB97M-V": -2.09, "spread": "0.50 eV (26%)"}, "desorption_barrier_of_the_by_product_eV": {"r²SCAN+rVV10": 0.54, "rev-vdW-DF2": 0.46, "optB88-vdW": 0.58, "HSE06-D3(BJ)": 0.43, "ωB97M-V": 0.61, "spread": "0.18 eV (33%)"}, "vibrations": "calculated and estimated", "log10_prefactor_per_second_at_250_C": 11.3, "notes_on_the_results": {"doubts": ["Bonds other than its own changed too, and the energies include that."]}}, "log10_rate_of_the_fastest_reaction_per_site_per_second": {"rev-vdW-DF2": [1.7, -1.8], "optB88-vdW": [3.2, 1.2], "HSE06-D3(BJ)": [2.6, 0.7], "ωB97M-V": [4.0, 2.7]}, "other_reactions": [{"equation": "Hf(NMe₂)₄ → HfC₈H₂₄N₄(H)*, with what it took from the face in brackets", "doubts": ["Some of these results are doubtful; see the notes after them."], "r²SCAN+rVV10": {"top_eV": -1.62, "reaction_energy_eV": -1.72}, "notes_on_the_results": {"doubts": ["Its top is a constrained structure, and no saddle.", "At 250 °C its product mostly falls back."]}}, {"equation": "N–H* + Hf(NMe₂)₄ → N–Hf(NMe₂)₃* + HNMe₂", "doubts": ["Some of these results are doubtful; see the notes after them."], "r²SCAN+rVV10": {"reaction_energy_with_the_by_product_in_the_gas_eV": -1.28}, "notes_on_the_results": {"doubts": ["Its saddle is very loose, or another motion's."]}}], "notes_on_the_results": {"doubts": ["The bound molecule comes within 2.9 Å of its periodic image, so its energy includes that contact.", "The bound molecule has a bond far longer than in the gas (Hf–N, by 21%), so it's only loosely called whole."]}}}, "inhibitor_on_the_clean_surfaces": {"W(110)": {"cell": "1.13 nm², 64 atoms before the gas, 3×3 k-points and 510 eV", "whole_molecule": {"held_by": "10 bonds between its C and the face's W and 1 bond between its N and the face's W", "shortest_distances_Å": {"its C to the face's W": 2.19, "its N to the face's W": 2.28}, "its_most_stretched_bond": "C–C, by 6%", "bader_charge_of_the_bound_molecule_e": -1.12, "binding_energy_eV": {"r²SCAN+rVV10": -3.68, "rev-vdW-DF2": -3.2, "optB88-vdW": -2.91, "spread": "0.77 eV (21%)"}, "vibrations": "calculated", "desorption": {"log10_prefactor_per_second_at_250_C": 19.5, "log10_rate_constant_per_second": {"r²SCAN+rVV10": [-24.6, -16.1, -10.4], "rev-vdW-DF2": [-18.8, -11.5, -6.5], "optB88-vdW": [-15.3, -8.7, -4.2], "spread": [9.3, 7.4, 6.2]}}}, "fastest_reaction_by_r²SCAN+rVV10_at_250_C": {"equation": "aniline → NHPh* + H*, by N–H scission", "doubts": ["Some of these results are doubtful; see the notes after them."], "sort": "scission of its N–H bond", "lengths_at_its_top_Å": {"N–H, parting": 1.38}, "bader_charge_of_the_gas's_atoms_at_its_end_e": -1.82, "barrier_eV": {"r²SCAN+rVV10": 0.92, "rev-vdW-DF2": 0.89, "optB88-vdW": 0.91, "spread": "0.03 eV (3%)"}, "top_eV": {"r²SCAN+rVV10": -2.77, "rev-vdW-DF2": -2.31, "optB88-vdW": -2.0, "spread": "0.77 eV (28%)"}, "reaction_energy_eV": {"r²SCAN+rVV10": -3.94, "rev-vdW-DF2": -3.4, "optB88-vdW": -3.14, "spread": "0.80 eV (20%)"}, "vibrations": "calculated", "log10_prefactor_per_second_at_250_C": 13.5, "notes_on_the_results": {"doubts": ["By r²SCAN+rVV10 at 250 °C its H could return within a second, so its rate holds only if that H is carried off.", "Its reaction energy is that of a lower form of the product, to which no way was calculated."]}}, "log10_rate_of_the_fastest_reaction_per_site_per_second": {"r²SCAN+rVV10": [4.4, 5.3, 5.3], "rev-vdW-DF2": [4.8, 5.3, 5.3], "optB88-vdW": [4.5, 5.3, 5.3], "spread": [0.4, 0.0, 0.0]}, "other_reactions": [{"equation": "aniline → C₆H₆N* + H*, by C–H scission", "r²SCAN+rVV10": {"top_eV": -2.75, "reaction_energy_eV": -3.82}}]}, "Si₂N₂O": {"cell": "1.18 nm², 115 atoms before the gas, 1×1 k-points and 540 eV", "whole_molecule": {"held_by": "1 hydrogen bond between its H and the face's N", "shortest_distances_Å": {"its H to the face's N": 2.06}, "bader_charge_of_the_bound_molecule_e": 0.02, "binding_energy_eV": {"r²SCAN+rVV10": -0.84, "rev-vdW-DF2": -0.75, "optB88-vdW": -0.92, "HSE06-D3(BJ)": -0.91, "ωB97M-V": -0.84, "spread": "0.17 eV (20%)"}, "vibrations": "calculated", "desorption": {"log10_prefactor_per_second_at_250_C": 17.2, "log10_rate_constant_per_second": {"r²SCAN+rVV10": [8.5, 10.2, 11.3], "rev-vdW-DF2": [9.6, 11.0, 12.0], "optB88-vdW": [7.5, 9.4, 10.6], "HSE06-D3(BJ)": [9.5, 10.8], "ωB97M-V": [8.5, 10.2, 11.3]}}}, "fastest_reaction_by_r²SCAN+rVV10_at_250_C": {"equation": "NH₂* + aniline → NHPh* + NH₃", "doubts": ["Some of these results are doubtful; see the notes after them."], "sort": "condensation of its N–H with the face's N–H group", "lengths_at_its_top_Å": {"N–H, parting": 1.25, "H–N, forming": 1.36, "Si–N, forming": 1.89}, "barrier_eV": {"r²SCAN+rVV10": 1.6, "rev-vdW-DF2": 1.57, "optB88-vdW": 1.64, "HSE06-D3(BJ)": 1.65, "ωB97M-V": 1.66, "spread": "0.09 eV (6%)"}, "top_eV": {"r²SCAN+rVV10": 0.76, "rev-vdW-DF2": 0.82, "optB88-vdW": 0.72, "HSE06-D3(BJ)": 0.75, "ωB97M-V": 0.82, "spread": "0.10 eV (13%)"}, "reaction_energy_with_the_by_product_in_the_gas_eV": {"r²SCAN+rVV10": -0.23, "rev-vdW-DF2": -0.18, "optB88-vdW": -0.29, "HSE06-D3(BJ)": -0.28, "ωB97M-V": -0.28, "spread": "0.11 eV (48%)"}, "desorption_barrier_of_the_by_product_eV": {"r²SCAN+rVV10": 0.4, "rev-vdW-DF2": 0.38, "optB88-vdW": 0.43, "HSE06-D3(BJ)": 0.4, "ωB97M-V": 0.4, "spread": "0.05 eV (12%)"}, "vibrations": "calculated", "log10_prefactor_per_second_at_250_C": 11.4, "notes_on_the_results": {"doubts": ["Another proposed path, which might be lower, came to nothing in DFT."]}}, "log10_rate_of_the_fastest_reaction_per_site_per_second": {"r²SCAN+rVV10": [-9.7, -8.0, -6.8], "rev-vdW-DF2": [-9.8, -8.0, -7.2], "optB88-vdW": [-8.9, -7.2, -6.3], "HSE06-D3(BJ)": [-9.5, -7.8, -6.7], "ωB97M-V": [-10.4, -8.5, -7.3], "spread": [1.3, 1.0]}, "other_reactions": [{"equation": "aniline → NHPh* + H*, by N–H scission, opening one of the face's Si–N bonds", "r²SCAN+rVV10": {"top_eV": 0.87, "reaction_energy_eV": -0.77}}, {"equation": "OH* + aniline → NHPh* + H₂O", "r²SCAN+rVV10": {"reaction_energy_with_the_by_product_in_the_gas_eV": 0.13}}]}}, "inhibitor_layers": {"W(110)": {"form": "a layer of C₆H₆N from aniline, held by N–W and C–W bonds (aniline → C₆H₆N* + ½ H₂)", "molecules_in_the_cell": 4, "molecules_per_nm2": 2.7, "height_Å": 3.5, "bonds_to_the_face": {"N–W": {"for_each_molecule": 2.0, "mean_Å": 2.21}, "C–W": {"for_each_molecule": 6.0, "mean_Å": 2.4}}, "share_of_the_face_hidden_from_above": 0.9, "widest_opening_from_above_Å": 1.9, "widest_opening_with_one_missing_Å": 4.2, "energy_of_adding_the_first_eV": {"r²SCAN+rVV10": -3.16, "rev-vdW-DF2": -2.84, "optB88-vdW": -2.62, "spread": "0.54 eV (17%)"}, "loss_by_H₂O": {"equation": "C₆H₆N* + H₂O → aniline + OH*", "doubts": ["Some of these results are doubtful; see the notes after them."], "note": "In r²SCAN+rVV10 its top is crossed far faster than this, and the rate is set by the escape of what leaves.", "vibrations": "calculated", "notes_on_the_results": {"doubts": ["The layer is crowded, in that its weakest molecule gains 1.6 eV less than a lone one in r²SCAN+rVV10. Any one molecule's loss can relieve that, so a fast loss may only thin the layer."]}}}, "Si₂N₂O": {"no_layer": "No layer was built, since by r²SCAN+rVV10 the whole molecule leaves within a second even at 100 °C, and no reaction that was found would leave a lasting product within an hour at 1 kPa and up to 400 °C."}}, "precursor_on_a_full_layer": {"W(110)": {"cell": "1.48 nm², with 136 atoms in the slab and its layer, 2×2 k-points and a cutoff of 510 eV", "whole_molecule": {"held_by": "no bond or hydrogen bond, going by distances", "shortest_distances_Å": {"its H to an inhibitor's H": 2.1}, "height_of_its_Hf_above_the_undisturbed_layer's_highest_heavy_atom_Å": 1.7, "bader_charge_of_the_bound_molecule_e": -0.01, "binding_energy_eV": {"r²SCAN+rVV10": -0.97, "rev-vdW-DF2": -0.82, "optB88-vdW": -1.12, "spread": "0.30 eV (31%)"}, "vibrations": "estimated", "desorption": {"log10_prefactor_per_second_at_250_C": 19.1, "log10_rate_constant_per_second": {"r²SCAN+rVV10": [8.8, 10.8, 12.1], "rev-vdW-DF2": [10.6, 12.3, "at once"], "optB88-vdW": [7.1, 9.4, 11.0], "spread": [3.5, 2.9, null]}}}, "fastest_reaction_by_r²SCAN+rVV10_at_250_C": {"equation": "Hf(NMe₂)₄ → C₈H₂₃HfN₄* + H*, by C–H scission", "doubts": ["Some of these results are doubtful; see the notes after them."], "sort": "scission of one of its C–H bonds", "lengths_at_its_top_Å": {"C–H, parting": 1.63}, "barrier_eV": {"r²SCAN+rVV10": 1.0, "rev-vdW-DF2": 1.15, "optB88-vdW": 1.25, "spread": "0.25 eV (25%)"}, "top_eV": {"r²SCAN+rVV10": 0.03, "rev-vdW-DF2": 0.33, "optB88-vdW": 0.13, "spread": "0.30 eV"}, "reaction_energy_eV": {"r²SCAN+rVV10": -0.86, "rev-vdW-DF2": -0.47, "optB88-vdW": -0.64, "spread": "0.39 eV (45%)"}, "vibrations": "estimated", "log10_prefactor_per_second_at_250_C": 11.6, "notes_on_the_results": {"doubts": ["By r²SCAN+rVV10 at 250 °C its H could return within a second, so its rate holds only if that H is carried off.", "Its saddle wasn't followed down to the reactants and the products.", "The search moved inhibitors by up to 1.9 Å across the face, and the energies include that. No barrier to those moves was calculated, so the layer may block more than this shows."]}}, "log10_rate_of_the_fastest_reaction_per_site_per_second": {"r²SCAN+rVV10": [-2.8, -3.0, -3.0], "rev-vdW-DF2": [-6.4, -5.5], "optB88-vdW": [-4.0, -4.0, -3.9]}, "other_reactions": [{"equation": "Hf(NMe₂)₄ → Hf(NMe₂)₃* + NMe₂*", "doubts": ["Some of these results are doubtful; see the notes after them."], "r²SCAN+rVV10": {"top_eV": 0.53, "reaction_energy_eV": -0.54}, "notes_on_the_results": {"doubts": ["At 250 °C its product mostly falls back.", "The search moved inhibitors by up to 2.3 Å across the face, and the energies include that. No barrier to those moves was calculated, so the layer may block more than this shows."]}}, {"equation": "[C₆H₅N]H* + Hf(NMe₂)₄ → [C₆H₅N]Hf(NMe₂)₃* + HNMe₂, where the inhibitor's group is in square brackets", "r²SCAN+rVV10": {"reaction_energy_with_the_by_product_in_the_gas_eV": -0.62}}]}}, "precursor_on_a_layer_with_one_molecule_missing": {"W(110)": {"cell": "1.48 nm², with 123 atoms in the slab and its layer, 2×2 k-points and a cutoff of 510 eV", "whole_molecule": {"held_by": "hydrogen bonding of its N to an inhibitor's H", "shortest_distances_Å": {"its N to an inhibitor's H": 2.35}, "height_of_its_Hf_above_the_undisturbed_layer's_highest_heavy_atom_Å": 2.6, "bader_charge_of_the_bound_molecule_e": -0.05, "binding_energy_eV": {"r²SCAN+rVV10": -1.08, "rev-vdW-DF2": -0.88, "optB88-vdW": -1.17, "spread": "0.29 eV (27%)"}, "vibrations": "estimated", "desorption": {"log10_prefactor_per_second_at_250_C": 19.1, "log10_rate_constant_per_second": {"r²SCAN+rVV10": [7.6, 9.8, 11.3], "rev-vdW-DF2": [10.0, 11.7, 12.9], "optB88-vdW": [6.4, 8.9, 10.5], "spread": [3.6, 2.8, 2.4]}}}, "fastest_reaction_by_r²SCAN+rVV10_at_250_C": {"equation": "[C₆H₅N]H* + Hf(NMe₂)₄ → [C₆H₅N]Hf(NMe₂)₃* + HNMe₂, where the inhibitor's group is in square brackets", "sort": "an attack at the inhibitor's own N–H", "lengths_at_its_top_Å": {"N–H, parting": 1.43, "H–N, forming": 1.23, "Hf–N, forming": 3.92}, "barrier_eV": {"r²SCAN+rVV10": 0.61, "rev-vdW-DF2": 0.56, "optB88-vdW": 0.63, "spread": "0.07 eV (11%)"}, "top_eV": {"r²SCAN+rVV10": -0.47, "rev-vdW-DF2": -0.31, "optB88-vdW": -0.54, "spread": "0.23 eV (49%)"}, "reaction_energy_with_the_by_product_in_the_gas_eV": {"r²SCAN+rVV10": -1.25, "rev-vdW-DF2": -0.98, "optB88-vdW": -1.15, "spread": "0.27 eV (22%)"}, "desorption_barrier_of_the_by_product_eV": "The products lie under 0.1 eV higher apart than where the path ended, which may be a strained state.", "vibrations": "estimated", "log10_prefactor_per_second_at_250_C": 11.6}, "log10_rate_of_the_fastest_reaction_per_site_per_second": {"r²SCAN+rVV10": [2.6, 0.6], "rev-vdW-DF2": [0.8, -0.1, -0.6], "optB88-vdW": [3.4, 2.1, 1.2]}, "other_reactions": [{"equation": "Hf(NMe₂)₄ → C₈H₂₃HfN₄* + H*, by C–H scission", "r²SCAN+rVV10": {"top_eV": -0.4, "reaction_energy_eV": -1.73}}]}}, "comparison": {"about": "These are calculated steps on ideal slabs, and no forecast of whether or where a film grows, even where the methods agree. A rule that we built on such steps called 22 of 50 published cases of selective deposition rightly (44%), where always saying “no selectivity” gets 25. What follows comes from the same states as the rates above. The precursor's uptake is how often an empty site gains it for at least a second. Where the bound molecule stays that long, every collision is assumed to count, less any that a calculated saddle before that state turns back. Otherwise it's the collisions times the chance of its likeliest reaction that leaves its central atom there. It has a range where a product can fall back or carry that atom off, or where the whole molecule, if it ignored its neighbours, would fill most sites but leaves within a second, as the further step that uses that state up takes a second or no time. Where r²SCAN+rVV10 has a by-product leave within that second, its calculated exit is the further step, and gives no range. By our own criterion the inhibitor stays where a lone molecule takes the layer's form within 100 s at 100 Pa, and then can't return to the gas within a second. A form that loses an H to a metal, or an acidic one to a bare metallic nitride's N or a metal's adsorbed O (whose hop to the metal is assumed), stays instead unless it's over 0.2 eV uphill in free energy, with that H adsorbed or gone as H₂ at 0.1 Pa, and always where we lack the H's energy. The layer is then taken to be complete, unless heat removes one of its molecules, or takes one over the top of a scission on a metal (other than a β hydrogen's), within a second, which may only thin it, and the precursor then has no rate. Nor has it where a form that wouldn't last crosses such a top, or loses one of two fragments other than H, sooner than it returns to the gas. Otherwise, where no form stays the surface is taken to be clean, though a few molecules may still break there, and where only another form does, whose layer wasn't calculated, the precursor has no rate. A layer is full by our own cut-off on what a further molecule gains, and a missing molecule's site is as it was before the inhibitor came. Further bonds, cross-links and reactions of a molecule's leftover ligands are left out, and only a few sorts of loss were searched. A form that has given off a by-product is assumed not to return, though on a hydroxylated oxide it might, by taking a neighbouring OH's proton.", "the_inhibitor's_fate": {"W(110)": {"note": "These leave out its decomposition, which has no calculated rate.", "r²SCAN+rVV10": ["stays unless it decomposes", "stays unless it decomposes", "stays unless it decomposes"], "rev-vdW-DF2": ["stays unless it decomposes", "stays unless it decomposes", "stays unless it decomposes"], "optB88-vdW": ["stays unless it decomposes", "stays unless it decomposes", "stays unless it decomposes"]}, "Si₂N₂O": {"r²SCAN+rVV10": ["reacts too slowly to stay", "reacts too slowly to stay", "reacts too slowly to stay"], "rev-vdW-DF2": ["reacts too slowly to stay", "reacts too slowly to stay", "reacts too slowly to stay"], "optB88-vdW": ["reacts too slowly to stay", "reacts too slowly to stay", "reacts too slowly to stay"], "HSE06-D3(BJ)": ["reacts too slowly to stay", "reacts too slowly to stay", "reacts too slowly to stay"], "ωB97M-V": ["reacts too slowly to stay", "reacts too slowly to stay", "reacts too slowly to stay"]}}, "log10_of_the_precursor's_uptake_on_W(110)_over_that_on_Si₂N₂O": {"without the inhibitor": {"r²SCAN+rVV10": [0.0, "2.0 to 3.0"], "rev-vdW-DF2": [2.5, 4.5], "optB88-vdW": [0.0, 0.9, 2.8]}}, "at_250_C": {"the inhibitor": "By r²SCAN+rVV10, on W(110) the inhibitor stays unless it decomposes, and on Si₂N₂O it reacts too slowly to stay. On W(110) no rate is given for the layer's loss by heat.", "without the inhibitor": "By r²SCAN+rVV10, on W(110) the precursor binds by 4.0 eV and stays, and is assumed to be taken up at every collision, which is an upper limit, as any barrier on its way in is left out. On Si₂N₂O the precursor is taken up by reacting (O–H* + Hf(NMe₂)₄ → O–Hf(NMe₂)₃* + HNMe₂, with further changes of bonds), at about 10^3 s⁻¹. On Si₂N₂O part of that reaction's way has no calculated top, so the rate may be too high. Its calculated uptake is at least tenfold faster on W(110) by r²SCAN+rVV10 and rev-vdW-DF2, but within tenfold on the two by optB88-vdW. It's over 1 s⁻¹ on both by r²SCAN+rVV10 and optB88-vdW."}}, "run_times": {"about": "Measured hours of all the calculations that this pair draws on, most of which other records share. A card is a GPU.", "programs": ["dft", "dft", "PET-MAD-S 1.6.0", "dft-python", "simple-dftd3 1.7"], "r²SCAN+rVV10": {"core_hours": 1257.32}, "rev-vdW-DF2": {"core_hours": 140.24}, "optB88-vdW": {"core_hours": 153.54}, "HSE06-D3(BJ)": {"core_hours": 36.36, "card_hours": 0.01}, "ωB97M-V": {"core_hours": 151.82, "card_hours": 0.01}, "searches, and other runs": {"core_hours": 521.13, "card_hours": 0.38}}}